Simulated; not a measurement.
{"formula": "NaErO2", "space_group": "C2/c", "property": "lattice thermal conductivity", "of": {"temperature_K": 300}, "method": {"name": "the phonons' Boltzmann equation with three-phonon, four-phonon and isotope scattering, and wave-like tunnelling between branches, on forces from r²SCAN", "program": "Our DFT code, phono3py 4.13 and FourPhonon 1.3, with our own scripts for the force constants", "known_error": "In our test of r²SCAN near 300 K on 44 crystals that are bonded in three dimensions, it lay typically 13% above single crystals' measured values and 50% above polycrystals', and one in ten was off by a factor of 2."}, "notes": ["The conductivity is a mean over directions, for the perfect lattice as it is at 0 K, whether or not that survives to this temperature.", "The force constants were fitted to the forces in 86 randomly displaced supercells, with Born charges found by perturbation theory in our DFT code with r²SCAN.", "The strongest bonds set the cubic forces' share, which says little of a loosely held atom.", "The carriers' medians are weighted by the heat that each mode carries, and that of the free path needn't be the product of the other two. These medians follow whichever modes still carry the heat, so more scattering can raise them.", "Branches are counted from the lowest at each wavevector.", "The phonons' mesh has 378 wavevectors, and a listed mode's share of the heat is that of all its equivalent wavevectors together. The modes nearest Γ also stand for the longer waves that the mesh misses, so their shares, and those of the lowest frequencies, depend on the mesh.", "Tunnelling between branches is in the conductivity, and is left out of the shares of the heat and of the medians.", "The 4f levels of Er, which scatter phonons and hold heat in a real crystal, are left out.", "An element's sites are numbered in the order in which the structure lists them.", "Wavevectors q are in the reciprocal axes of the conventional cell.", "Our tests of these vibrations against measurement had no crystal with a partly filled 4f shell in the core.", "The remaining notes are on the crystal's structure and ground state.", "Er is calculated as trivalent, with its 4f electrons held in the core, so their moment and levels are left out. Its PAW file is pslibrary's, regenerated with an added f projector that was set by agreement with VASP.", "The gap in r²SCAN is usually too narrow, but the 4f levels that are left out, above all Pr's and Tb's, can really lie inside a wide gap, and make the real one narrower still."], "structure": {"cell": {"a": 6.565, "b": 13.037, "c": 5.847, "beta": 122.92}, "sites": [["Na", "4e", 0, 0.0557, 0.25], ["Na", "4e", 0, 0.8198, 0.25], ["Er", "4e", 0, 0.3067, 0.25], ["Er", "4e", 0, 0.5672, 0.25], ["O", "8f", 0.2056, 0.4365, 0.2082], ["O", "8f", 0.2296, 0.3119, 0.7099]], "relaxed_in": "r²SCAN", "starting_structure": "a measured one from the Crystallography Open Database"}, "values": {"conductivity_W_per_m_K": 5.6, "conductivity_by_axis_W_per_m_K": {"a": 5.6, "b": 5.4, "c": 6.7}, "principal_conductivities_W_per_m_K": [4.6, 5.4, 6.8], "isotopically_pure_conductivity_W_per_m_K": 5.6, "conductivity_in_100_nm_grains_W_per_m_K": 3.6, "conductivity_by_axis_within_one_100_nm_grain_W_per_m_K": {"a": 3.5, "b": 3.4, "c": 4.4}, "frequency_below_which_heat_is_carried_in_100_nm_grains_cm-1": {"50%": 69, "90%": 248}, "percent_of_heat_by_the_lowest_three_branches_in_100_nm_grains": 66, "lattice_thermal_diffusivity_mm2_per_s": 2.1, "isochoric_heat_capacity_MJ_per_m3_K": 2.65, "heat_carriers": {"median_free_path_nm": 45, "median_speed_km_per_s": 3.0, "median_lifetime_ps": 16, "percent_of_heat_capacity_that_carries_half_the_heat": 0.57}, "frequency_below_which_heat_is_carried_cm-1": {"50%": 60, "90%": 167}, "percent_of_heat_by_frequency_cm-1": {"0 to 50": 37, "50 to 100": 43, "100 to 150": 8, "150 to 200": 4, "200 to 250": 2, "250 to 300": 1, "over 300": 4}, "percent_of_heat_by_branch": {"1": 21, "2": 32, "3": 26, "4": 1, "5": 2, "6": 1, "7 to 48": 17}, "modes_that_carry_the_most_heat": [{"branch": 2, "at": "q = (0, 0, 1/9)", "equivalent_wavevectors": 2, "frequency_cm-1": 24, "speed_km_per_s": 3.1, "lifetime_ps": 160, "percent_of_heat": 5.1}, {"branch": 3, "at": "q = (1/7, 0, −1/9)", "equivalent_wavevectors": 2, "frequency_cm-1": 44, "speed_km_per_s": 5.5, "lifetime_ps": 45, "percent_of_heat": 4.5}, {"branch": 3, "at": "q = (0, 1/3, 1/9)", "equivalent_wavevectors": 4, "frequency_cm-1": 61, "speed_km_per_s": 5.2, "lifetime_ps": 25, "percent_of_heat": 4.2}, {"branch": 2, "at": "q = (1/7, 1/3, −1/9)", "equivalent_wavevectors": 4, "frequency_cm-1": 38, "speed_km_per_s": 3.1, "lifetime_ps": 62, "percent_of_heat": 3.9}, {"branch": 3, "at": "q = (0, 1/3, 0)", "equivalent_wavevectors": 2, "frequency_cm-1": 50, "speed_km_per_s": 5.7, "lifetime_ps": 27, "percent_of_heat": 3.6}, {"branch": 2, "at": "q = (1/7, 1/3, 0)", "equivalent_wavevectors": 4, "frequency_cm-1": 38, "speed_km_per_s": 3.0, "lifetime_ps": 61, "percent_of_heat": 3.5}, {"branch": 3, "at": "q = (1/7, 0, 0)", "equivalent_wavevectors": 2, "frequency_cm-1": 44, "speed_km_per_s": 5.0, "lifetime_ps": 32, "percent_of_heat": 2.8}, {"branch": 1, "at": "q = (1/7, 0, −1/9)", "equivalent_wavevectors": 2, "frequency_cm-1": 25, "speed_km_per_s": 3.3, "lifetime_ps": 58, "percent_of_heat": 2.2}], "heat_capacity_weighted_anharmonic_linewidth_percent_of_frequency": 2.0, "cubic_forces_at_classical_thermal_displacements_percent_of_harmonic": 16, "four_phonon_percent_of_heat_carrying_phonons_scattering": 12, "tunnelling_percent_of_conductivity": 7}, "ground_state": {"method": "r²SCAN", "program": "our DFT code", "energy_above_hull_meV_per_atom": 0, "magnetic_order_without_4f_moments": "none"}, "notes_on_the_results": {"notes": ["The direction of the lowest principal value lies 10° from the normal to b and c.", "The conductivity would be 17% higher without four-phonon scattering, and unchanged in the relaxation-time approximation.", "Our own correction for the longest sound waves, which phono3py's mesh samples poorly, gives 16% of the conductivity.", "The grains' walls are taken to scatter every phonon. The conductivity in grains includes 0.39 W/(m K) of tunnelling, which was calculated again with the walls' scattering added to the modes' widths. The values by axis within one grain include tunnelling.", "Tunnelling isn't calculated again for the mean values without four-phonon scattering and with one isotope of each element, but is held at 0.39 W/(m K).", "By the fitted force constants, the lowest optical mode at Γ is 87 cm⁻¹, with 79% of its kinetic energy on Er (76% on Er2) and 19% on Na (15% on Na1); and the lowest mode of the waves that double the cell, at q = (1/2, 1/2, 0), is 60 cm⁻¹, moving the atoms mostly along c, with 84% of its kinetic energy on Er (49% on Er2 and 35% on Er1) and 10% on O. A mode can be low because its atoms are heavy, so these shares needn't show which atom is held most loosely.", "A separate calculation of its harmonic spectrum, by frozen waves, found no imaginary mode at its own wavevectors."]}, "run_times": {"this_property": ["Drawing of randomly displaced supercells: 2 s on 4 vCPUs (AMD EPYC).", "Our DFT code, r²SCAN single point, 66 runs: from 7 s (80 atoms, 4 k-points) to 22 s (64 atoms, 2×2×2 k-mesh) on 16 vCPUs, summing to 12 min.", "Our DFT code, r²SCAN single point, 24 runs: from 14 s (48 atoms, 4 k-points) to 25 s (48 atoms, 2×2×2 k-mesh) on 4 vCPUs (AMD EPYC), summing to 7.5 min.", "Our DFT code, r²SCAN DFPT permittivity and Born charges with their ground state (16 atoms, 48 k-points, 576-point k-mesh for the field's response in a reduced basis): 3.2 min on 16 vCPUs (AMD EPYC).", "phono3py and FourPhonon, phonon Boltzmann transport with three-phonon scattering and randomly sampled four-phonon processes, after a fit of force constants to given forces (16 atoms, 378 three-phonon q-points): 4.1 min on 16 vCPUs (Intel Xeon).", "Together these used 5.8 vCPU-hours."]}}